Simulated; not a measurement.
{"formula": "Sr2TiO4", "space_group": "P2_1/c", "property": "lattice thermal conductivity", "of": {"temperature_K": 300}, "method": {"name": "the phonons' Boltzmann equation with three-phonon, four-phonon and isotope scattering, and wave-like tunnelling between branches, on forces from r²SCAN", "program": "The DFT code, phono3py 4.13 and FourPhonon 1.3, with our own scripts for the force constants", "known_error": "In our test of r²SCAN near 300 K on 44 crystals that are bonded in three dimensions, it lay typically 13% above single crystals' measured values and 50% above polycrystals', and one in ten was off by a factor of 2."}, "notes": ["The crystal is taken as perfectly ordered, and any mixing of its elements on one kind of site, as in a solid solution, would usually lower the conductivity, and greatly if their masses differ widely.", "The conductivity is a mean over directions, for the perfect lattice as it is at 0 K, whether or not that survives to this temperature.", "The force constants were fitted to the forces in 70 randomly displaced supercells, with Born charges found by perturbation theory with r²SCAN.", "The strongest bonds set the cubic forces' share, which says little of a loosely held atom.", "The carriers' medians are weighted by the heat that each mode carries, and that of the free path needn't be the product of the other two. These medians follow whichever modes still carry the heat, so more scattering can raise them.", "Branches are counted from the lowest at each wavevector.", "The phonons' mesh has 245 wavevectors, and a listed mode's share of the heat is that of all its equivalent wavevectors together. The modes nearest Γ also stand for the longer waves that the mesh misses, so their shares, and those of the lowest frequencies, depend on the mesh.", "Tunnelling between branches is in the conductivity, and is left out of the shares of the heat and of the medians.", "An element's sites are numbered in the order in which the structure lists them.", "Wavevectors q are in the reciprocal axes of the conventional cell.", "The remaining notes are on the crystal's structure and ground state.", "In a wide-gap oxide of Ti, V, Nb, Ta, Mo or W, the gap in r²SCAN is typically 0 to 15% below the measured edge of absorption, by our tests."], "structure": {"cell": {"a": 5.956, "b": 7.296, "c": 11.12, "beta": 116.27}, "sites": [["Sr", "4e", 0.0107, 0.0014, 0.2974], ["Sr", "4e", 0.2877, 0.6541, 0.5668], ["Ti", "4e", 0.3548, 0.2176, 0.5832], ["O", "4e", 0.1425, 0.1651, 0.1366], ["O", "4e", 0.2648, 0.5175, 0.0547], ["O", "4e", 0.2839, 0.1667, 0.9249], ["O", "4e", 0.3147, 0.7443, 0.7991]], "relaxed_in": "r²SCAN", "starting_structure": "a guess, made by putting other elements into another crystal's structure, and relaxing or resizing it with learned potentials"}, "values": {"conductivity_W_per_m_K": 1.9, "conductivity_by_axis_W_per_m_K": {"a": 1.7, "b": 2.3, "c": 1.8}, "isotopically_pure_conductivity_W_per_m_K": 1.9, "conductivity_in_100_nm_grains_W_per_m_K": 1.7, "conductivity_by_axis_within_one_100_nm_grain_W_per_m_K": {"a": 1.5, "b": 2.0, "c": 1.5}, "frequency_below_which_heat_is_carried_in_100_nm_grains_cm-1": {"50%": 58, "90%": 298}, "percent_of_heat_by_the_lowest_three_branches_in_100_nm_grains": 59, "lattice_thermal_diffusivity_mm2_per_s": 0.9, "isochoric_heat_capacity_MJ_per_m3_K": 2.16, "heat_carriers": {"median_free_path_nm": 15, "median_speed_km_per_s": 2.7, "median_lifetime_ps": 4.6, "percent_of_heat_capacity_that_carries_half_the_heat": 0.66}, "frequency_below_which_heat_is_carried_cm-1": {"50%": 52, "90%": 213}, "percent_of_heat_by_frequency_cm-1": {"0 to 50": 47, "50 to 100": 32, "100 to 150": 8, "150 to 200": 3, "200 to 250": 2, "250 to 300": 1, "300 to 350": 2, "350 to 400": 2, "over 400": 4}, "percent_of_heat_by_branch": {"1": 22, "2": 23, "3": 21, "4": 3, "5": 4, "6": 2, "7 to 84": 24}, "modes_that_carry_the_most_heat": [{"branch": 3, "at": "q = (0, 0, 1/5)", "equivalent_wavevectors": 2, "frequency_cm-1": 37, "speed_km_per_s": 5.5, "lifetime_ps": 17, "percent_of_heat": 4.7}, {"branch": 3, "at": "q = (1/7, 0, 0)", "equivalent_wavevectors": 2, "frequency_cm-1": 48, "speed_km_per_s": 4.9, "lifetime_ps": 11, "percent_of_heat": 2.9}, {"branch": 3, "at": "q = (0, 1/7, 1/5)", "equivalent_wavevectors": 4, "frequency_cm-1": 52, "speed_km_per_s": 5.3, "lifetime_ps": 6.2, "percent_of_heat": 2.8}, {"branch": 3, "at": "q = (0, 1/7, 0)", "equivalent_wavevectors": 2, "frequency_cm-1": 40, "speed_km_per_s": 6.0, "lifetime_ps": 8.2, "percent_of_heat": 2.6}, {"branch": 2, "at": "q = (0, 1/7, 0)", "equivalent_wavevectors": 2, "frequency_cm-1": 20, "speed_km_per_s": 3.0, "lifetime_ps": 26, "percent_of_heat": 2.1}, {"branch": 2, "at": "q = (0, 1/7, 1/5)", "equivalent_wavevectors": 4, "frequency_cm-1": 31, "speed_km_per_s": 3.2, "lifetime_ps": 12, "percent_of_heat": 2.1}, {"branch": 2, "at": "q = (1/7, 1/7, 0)", "equivalent_wavevectors": 4, "frequency_cm-1": 37, "speed_km_per_s": 3.2, "lifetime_ps": 12, "percent_of_heat": 2.0}, {"branch": 2, "at": "q = (0, 0, 1/5)", "equivalent_wavevectors": 2, "frequency_cm-1": 20, "speed_km_per_s": 2.9, "lifetime_ps": 24, "percent_of_heat": 1.8}], "heat_capacity_weighted_anharmonic_linewidth_percent_of_frequency": 3.6, "cubic_forces_at_classical_thermal_displacements_percent_of_harmonic": 16, "four_phonon_percent_of_heat_carrying_phonons_scattering": 13, "tunnelling_percent_of_conductivity": 25}, "measured": ["Measured on Sr2TiO4 (I4/mmm): thermal conductivity 2.9 W/(m K) (film, 200 nm, along c, 295 K, time-domain thermoreflectance)."], "ground_state": {"method": "r²SCAN", "program": "dft", "energy_above_hull_meV_per_atom": 34, "magnetic_order": "none"}, "notes_on_the_results": {"notes": ["The conductivity would be 12% higher without four-phonon scattering, and unchanged in the relaxation-time approximation.", "Our own correction for the longest sound waves, which phono3py's mesh samples poorly, gives 12% of the conductivity.", "The grains' walls are taken to scatter every phonon. The conductivity in grains includes 0.48 W/(m K) of tunnelling, which was calculated again with the walls' scattering added to the modes' widths. The values by axis within one grain include tunnelling.", "Tunnelling isn't calculated again for the mean values without four-phonon scattering and with one isotope of each element, but is held at 0.48 W/(m K).", "By the fitted force constants, the lowest optical mode at Γ is 66 cm⁻¹, with 73% of its kinetic energy on Sr (37% on Sr1 and 36% on Sr2) and 18% on O (10% on O4); and the lowest mode of the waves that double the cell, at q = (0, 0, 1/2), is 42 cm⁻¹, moving the atoms mostly along a, with 63% of its kinetic energy on Sr (32% on Sr2 and 31% on Sr1), 22% on O and 15% on Ti. A mode can be low because its atoms are heavy, so these shares needn't show which atom is held most loosely.", "A separate calculation of its harmonic spectrum, by frozen waves, found no imaginary mode at its own wavevectors.", "The remaining notes are on the crystal's structure and ground state.", "The crystal lies 34 meV per atom above another structure of this formula, a measured one (COD 1517788) in space group I4/mmm."]}, "run_times": {"this_property": ["Drawing of randomly displaced supercells: 3 s on 4 vCPUs (Intel Xeon).", "r²SCAN single point, 66 runs: from 10 s (112 atoms, 2 k-points) to 54 s (140 atoms, 6 k-points) on 16 vCPUs (AMD EPYC), summing to 23 min.", "r²SCAN single point, 8 runs (84 atoms, 2 k-points): 27 to 36 s each on 4 vCPUs (AMD EPYC), summing to 4.4 min.", "r²SCAN DFPT permittivity and Born charges with their ground state (28 atoms, 24 k-points, further k-points of its own for the field's response): 26 s on 16 vCPUs (AMD EPYC).", "phono3py and FourPhonon, phonon Boltzmann transport with three-phonon scattering and randomly sampled four-phonon processes, after a fit of force constants to given forces (28 atoms, 245 three-phonon q-points): 8.2 min on 16 vCPUs (Intel Xeon).", "Together these used 8.8 vCPU-hours."]}}